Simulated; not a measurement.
{"series": "Ions by the loss of L from BCl2L (L neutral), in the gas", "what_changes": "the ligand L", "about": "These values are gathered from the members' own records, and the series may have further members that aren't given here. A pair of members is compared in the methods that have both. The methods disagree on it if two put it in opposite orders, each by more than any stated margin, and it's otherwise too close to tell if one is within that margin. Signs are counted likewise. A percentage is null where the mean size is within the margin. Agreement between methods doesn't show that they're right.", "quantities": [{"quantity": "the threshold at 0 K of dissociative ionisation, in eV", "methods_and_checks": ["A threshold is the least energy that an electron has to bring for the parts at rest, with no barrier or resonance calculated, and a negative one means that the step gives out energy. Single points in PySCF, in a triple-zeta basis with diffuse functions (quadruple zeta for CCSD(T)), on ωB97X-D3(BJ) structures, with a shared spin–orbit shift and, unless the value is vertical, zero-point energy. A member may never have been made. Each ion has the lowest form that any start reached. Other isomers weren't searched for, and may lie lower. The check that follows covers only the members that are marked as within it. On 16 measured thresholds of dissociative ionisation (of halomethanes, three hydrides and three carbonyls), ωB97M-V is off by a mean of 0.25 eV (2.1%), which passes the limit of 3% that was set beforehand, as do its trends."], "members": [{"member": "e⁻ + BCl2(PH3) → BCl2⁺ + PH3 + 2 e⁻ (L = PH3, phosphine)", "ωB97M-V": 8.04, "PBE0-D3(BJ)": 8.47, "r²SCAN-D4": 8.41, "B2GP-PLYP-D3(BJ)": 8.17, "CCSD(T)": 8.14}, {"member": "e⁻ + BCl2(AsH3) → BCl2⁺ + AsH3 + 2 e⁻ (L = AsH3, arsine)", "ωB97M-V": 7.58, "PBE0-D3(BJ)": 8.01, "r²SCAN-D4": 7.94, "B2GP-PLYP-D3(BJ)": 7.73, "CCSD(T)": 7.71}, {"member": "e⁻ + BCl2(NH3) → BCl2⁺ + NH3 + 2 e⁻ (L = NH3, ammine)", "ωB97M-V": 8.27, "PBE0-D3(BJ)": 8.61, "r²SCAN-D4": 8.58, "B2GP-PLYP-D3(BJ)": 8.35, "CCSD(T)": 8.41}, {"member": "e⁻ + BCl2(NMe3) → BCl2⁺ + NMe3 + 2 e⁻ (L = NMe3, trimethylamine)", "ωB97M-V": 8.63, "PBE0-D3(BJ)": 8.91, "r²SCAN-D4": 8.89, "B2GP-PLYP-D3(BJ)": 8.75, "CCSD(T)": 8.86}, {"member": "e⁻ + BCl2(OH2) → BCl2⁺ + H2O + 2 e⁻ (L = OH2, aqua)", "ωB97M-V": 7.53, "PBE0-D3(BJ)": 7.82, "r²SCAN-D4": 7.84, "B2GP-PLYP-D3(BJ)": 7.57, "CCSD(T)": 7.64}], "agreement": {"margin": 0.05, "all methods": {"on_each_member's_sign": {"agree": 5, "disagree": 0}, "on_each_pair's_order": {"agree": 9, "disagree": 0, "too_close_to_tell": 1}}, "PBE0-D3(BJ) against ωB97M-V": {"on_each_member's_sign": {"agree": 5, "disagree": 0}, "on_each_pair's_order": {"agree": 9, "disagree": 0, "too_close_to_tell": 1}, "mean_difference": 0.354, "mean_absolute_difference_as_percent_of_the_mean_size": 4.4, "mean_absolute_difference_in_changes_between_members_as_percent_of_their_mean_size": 15.2}, "r²SCAN-D4 against ωB97M-V": {"on_each_member's_sign": {"agree": 5, "disagree": 0}, "on_each_pair's_order": {"agree": 9, "disagree": 0, "too_close_to_tell": 1}, "mean_difference": 0.322, "mean_absolute_difference_as_percent_of_the_mean_size": 4.0, "mean_absolute_difference_in_changes_between_members_as_percent_of_their_mean_size": 9.3}, "B2GP-PLYP-D3(BJ) against ωB97M-V": {"on_each_member's_sign": {"agree": 5, "disagree": 0}, "on_each_pair's_order": {"agree": 9, "disagree": 0, "too_close_to_tell": 1}, "mean_difference": 0.104, "mean_absolute_difference_as_percent_of_the_mean_size": 1.3, "mean_absolute_difference_in_changes_between_members_as_percent_of_their_mean_size": 9.3}, "CCSD(T) against ωB97M-V": {"on_each_member's_sign": {"agree": 5, "disagree": 0}, "on_each_pair's_order": {"agree": 9, "disagree": 0, "too_close_to_tell": 1}, "mean_difference": 0.142, "mean_absolute_difference_as_percent_of_the_mean_size": 1.8, "mean_absolute_difference_in_changes_between_members_as_percent_of_their_mean_size": 10.0}}}, {"quantity": "the threshold at 0 K of dissociative attachment, with the electron on what remains, in eV", "methods_and_checks": ["A threshold is the least energy that an electron has to bring for the parts at rest, with no barrier or resonance calculated, and a negative one means that the step gives out energy. Single points in PySCF, in a triple-zeta basis with diffuse functions (quadruple zeta for CCSD(T)), on ωB97X-D3(BJ) structures, with a shared spin–orbit shift and, unless the value is vertical, zero-point energy. A member may never have been made. Each ion has the lowest form that any start reached. Other isomers weren't searched for, and may lie lower. Thresholds of attachment aren't checked against measurements."], "members": [{"member": "e⁻ + BCl2(PH3) → BCl2⁻ + PH3 (L = PH3, phosphine)", "ωB97M-V": -0.59, "PBE0-D3(BJ)": -0.14, "r²SCAN-D4": -0.16, "B2GP-PLYP-D3(BJ)": -0.36, "CCSD(T)": -0.64}, {"member": "e⁻ + BCl2(AsH3) → BCl2⁻ + AsH3 (L = AsH3, arsine)", "ωB97M-V": -1.05, "PBE0-D3(BJ)": -0.6, "r²SCAN-D4": -0.63, "B2GP-PLYP-D3(BJ)": -0.8, "CCSD(T)": -1.07}, {"member": "e⁻ + BCl2(NH3) → BCl2⁻ + NH3 (L = NH3, ammine)", "ωB97M-V": -0.36, "PBE0-D3(BJ)": 0.01, "r²SCAN-D4": 0.01, "B2GP-PLYP-D3(BJ)": -0.18, "CCSD(T)": -0.36}, {"member": "e⁻ + BCl2(NMe3) → BCl2⁻ + NMe3 (L = NMe3, trimethylamine)", "ωB97M-V": 0.0, "PBE0-D3(BJ)": 0.3, "r²SCAN-D4": 0.32, "B2GP-PLYP-D3(BJ)": 0.22, "CCSD(T)": 0.09}, {"member": "e⁻ + BCl2(OH2) → BCl2⁻ + H2O (L = OH2, aqua)", "ωB97M-V": -1.1, "PBE0-D3(BJ)": -0.79, "r²SCAN-D4": -0.73, "B2GP-PLYP-D3(BJ)": -0.95, "CCSD(T)": -1.14}], "agreement": {"margin": 0.05, "all methods": {"on_each_member's_sign": {"agree": 3, "disagree": 0, "too_close_to_tell": 2}, "on_each_pair's_order": {"agree": 9, "disagree": 0, "too_close_to_tell": 1}}, "PBE0-D3(BJ) against ωB97M-V": {"on_each_member's_sign": {"agree": 3, "disagree": 0, "too_close_to_tell": 2}, "on_each_pair's_order": {"agree": 9, "disagree": 0, "too_close_to_tell": 1}, "mean_difference": 0.376, "mean_absolute_difference_as_percent_of_the_mean_size": 60.6, "mean_absolute_difference_in_changes_between_members_as_percent_of_their_mean_size": 15.2}, "r²SCAN-D4 against ωB97M-V": {"on_each_member's_sign": {"agree": 3, "disagree": 0, "too_close_to_tell": 2}, "on_each_pair's_order": {"agree": 9, "disagree": 0, "too_close_to_tell": 1}, "mean_difference": 0.382, "mean_absolute_difference_as_percent_of_the_mean_size": 61.6, "mean_absolute_difference_in_changes_between_members_as_percent_of_their_mean_size": 9.3}, "B2GP-PLYP-D3(BJ) against ωB97M-V": {"on_each_member's_sign": {"agree": 4, "disagree": 0, "too_close_to_tell": 1}, "on_each_pair's_order": {"agree": 9, "disagree": 0, "too_close_to_tell": 1}, "mean_difference": 0.206, "mean_absolute_difference_as_percent_of_the_mean_size": 33.2, "mean_absolute_difference_in_changes_between_members_as_percent_of_their_mean_size": 8.7}, "CCSD(T) against ωB97M-V": {"on_each_member's_sign": {"agree": 4, "disagree": 0, "too_close_to_tell": 1}, "on_each_pair's_order": {"agree": 9, "disagree": 0, "too_close_to_tell": 1}, "mean_difference": -0.004, "mean_absolute_difference_as_percent_of_the_mean_size": 6.5, "mean_absolute_difference_in_changes_between_members_as_percent_of_their_mean_size": 11.1}}}]}